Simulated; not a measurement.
{"formula": "Ba2CrSe3", "space_group": "Pnma", "property": "magnetic ground state among collinear orders", "method": {"name": "r²SCAN+rVV10", "program": "dft", "known_error": "On metals of V to Ni other than oxides and halides in our tests, it told rightly whether a magnet has a net moment or is an antiferromagnet in 82 of 96, made strong magnets' net moments 14% too large on average, and gave moments to 13 of 22 that have no magnetic order. Its competing phases and elements may have used any of our builds. Put on one zero, their energies agreed within 0.13 meV per atom in nine of ten, but about one magnetic run in fifty ended in another state."}, "notes": ["The moments are spins alone, and a site's is that within a sphere whose radius is about 0.4 of its atom's shortest bond.", "A label such as Se3 counts that element's sites, in the structure's order.", "The polarisation is averaged over about 0.1 eV.", "Without a U, r²SCAN+rVV10 can turn an insulating sulfide or selenide with moments into a metal, as r²SCAN did GaV₄S₈ in our tests, though most such metals had no gap in HSE06 either.", "r²SCAN+rVV10 can give a metal moments that are too large, or that the real one lacks, and can choose the wrong order.", "r²SCAN puts the magnetic metals Cr, Fe and Co too low in energy beside many of their compounds, so this crystal's energy above the hull may be too high."], "caution": "Some of these results are doubtful; see the notes after them.", "structure": {"cell": {"a": 9.049, "b": 4.523, "c": 17.488}, "sites": [["Ba", "4c", 0.0917, 0.25, 0.2117], ["Ba", "4c", 0.2424, 0.25, 0.9555], ["Cr", "4c", 0.1211, 0.25, 0.6305], ["Se", "4c", 0.1725, 0.25, 0.7712], ["Se", "4c", 0.3732, 0.25, 0.5698], ["Se", "4c", 0.4919, 0.25, 0.1016]], "relaxed_in": "r²SCAN+rVV10", "starting_structure": "a guess, made by putting other elements into another crystal's structure, and relaxing or resizing it with learned potentials"}, "values": {"magnetic_order": "ferromagnetic", "kind_of_order_is_decided_in_this_method": false, "net_moment_μB_per_formula_unit": 4.0, "magnetisation_T": 0.26, "site_moments_μB": {"Cr": 3.43, "Se3": -0.07}, "spin_polarisation_at_fermi_level_percent": 100, "whole_band_gap_of_the_insulating_spin_eV": 2.75, "list_of_orders": [{"order": "parallel spins", "energy_meV_per_magnetic_atom": 0}, {"order": "spins opposed in none of the Cr–Cr pairs at 4.52 Å, none at 5.54 Å and all at 6.16 Å", "energy_meV_per_magnetic_atom": 0.5}, {"order": "spins opposed in none of the Cr–Cr pairs at 4.52 Å, none at 5.54 Å and half at 6.16 Å", "energy_meV_per_magnetic_atom": 12.4}, {"order": "spins opposed in none of the Cr–Cr pairs at 4.52 Å, half at 5.54 Å and half at 6.16 Å", "energy_meV_per_magnetic_atom": 17.9}, {"order": "spins opposed in all of the Cr–Cr pairs at 4.52 Å, half at 5.54 Å and all at 6.16 Å", "energy_meV_per_magnetic_atom": 95}]}, "ground_state": {"method": "r²SCAN+rVV10", "program": "dft", "energy_above_hull_meV_per_atom": 69}, "notes_on_the_results": {"notes": ["By their coarse meshes of k-points, the list's energies can be several meV off.", "The magnetic order is undecided, since the lowest states are too close to rank with confidence. One of them has opposed spins and no net moment, and the values are for another.", "This is the lowest state found from 11 collinear starts. The list's distances and energies, per Cr, are from rougher runs with fewer k-points, on the structure relaxed from parallel spins. With the full k-points, and relaxed only where that promised a gain, the best other state lies 0.5 meV per Cr higher. The list leaves out further states, from +28 up.", "It is a half-metal, with its gap in the minority spin."]}}